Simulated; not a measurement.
{"formula": "K2TiO2S", "space_group": "C2/c", "property": "refractive index and optical absorption", "method": {"name": "r²SCAN by independent particles, moved to HSE06's gap, without excitons, local fields, phonons or spin–orbit coupling", "program": "dft", "known_error": "In our tests on 54 crystals with direct gaps over 1.2 eV, it missed the refractive index measured below the gap by 3% on average, while Abbe numbers were about a quarter too high, and absorption near the edge was often only half the measured."}, "notes": ["The onsets share the error of HSE06's gap. In our tests on 25 oxides of early transition metals to which it gave 2 to 4 eV, HSE06 missed the measured gap, mostly an edge of absorption, by 0.4 eV on average, and was usually too wide.", "Coordinates of k are in the reciprocal axes of the conventional cell.", "The remaining notes are on the crystal's structure and ground state.", "The gap in r²SCAN is typically 20 to 30% too narrow, by our tests."], "structure": {"cell": {"a": 10.14, "b": 8.323, "c": 5.45, "beta": 90.12}, "sites": [["K", "8f", 0.1753, 0.1619, 0.2561], ["Ti", "4e", 0, 0.5615, 0.25], ["O", "8f", 0.1223, 0.4794, 0.4781], ["S", "4e", 0, 0.8362, 0.25]], "relaxed_in": "r²SCAN", "starting_structure": "a calculated one, made by putting other elements into a structure from the Materials Project or the Crystallography Open Database and relaxing it with the learned potential PET-OMat"}, "values": {"refractive_index_at_long_wavelengths": 1.94, "electronic_permittivity": 3.78, "refractive_index_at_589_nm": 2.01, "refractive_index_at_589_nm_by_polarisation": {"at 8° from a": 1.89, "nearly perpendicular to the ab plane": 2.0, "along b": 2.13}, "birefringence_at_long_wavelengths": 0.184, "birefringence_at_589_nm": 0.232, "abbe_number": 20, "onset_of_direct_absorption_at_1_per_μm_eV": 4.28, "onset_above_band_gap_eV": 0.44, "onset_of_direct_absorption_at_10_per_μm_eV": 4.48, "direct_absorption_at_589_nm_per_μm": 0, "efficiency_of_an_ideal_solar_cell_0.5_μm_thick_by_direct_absorption_percent": 0.0}, "ground_state": {"method": "r²SCAN", "program": "dft", "energy_above_hull_meV_per_atom": 0, "magnetic_order": "none"}, "notes_on_the_results": {"notes": ["Every transition is moved up by 0.88 eV, which makes the least direct gap 3.88 eV, as in HSE06. The band gap in HSE06 is 3.84 eV, and without phonons nothing is absorbed between the two.", "The transition across r²SCAN's least direct gap, at a point near k = (0.89, 0, −0.12), is forbidden or nearly so: its Kane energy 2|p|²/m is under 0.01 eV. The first transition at that point whose mean Kane energy is 1 eV or more lies 0.77 eV higher.", "Direct absorption that is under 1 per μm, but can still matter in a thick piece, begins at the least direct gap of 3.88 eV.", "Some polarisation reaches 1 per μm at 4.21 eV, and at 4.52 eV all of them do, a spread of 0.32 eV. The first polarisation lies along b and the last at 28° from c, 90° apart.", "Up to 11 eV, the mean ε₂, smoothed by 0.1 eV, has 5 peaks, of which the lowest in energy and the most prominent are 4.7 at 4.8 eV, 4.5 at 5.8 eV, 4.3 at 7.1 eV and 4.8 at 8.8 eV."]}, "run_times": {"this_property": ["HSE06 single point with band energies (12 atoms, 50 k-points, bands at 6 k-points): 18 s on 16 vCPUs (Intel Xeon).", "r²SCAN single point with independent-particle optics (12 atoms, 80 k-points, 104 bands, k·p interpolation between the k-points): 2.2 min on 4 vCPUs (Intel Xeon).", "r²SCAN single point with independent-particle optics (12 atoms, 80 k-points, 1 k-point for the optics, 32 empty bands): 36 s on 4 vCPUs (Intel Xeon).", "Together these used 16 vCPU-minutes."]}}